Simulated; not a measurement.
{"formula": "FeTh2S5", "space_group": "C2/c", "property": "dielectric response", "method": {"name": "r²SCAN finite displacements for the vibrations and the Born charges, by forces and Berry phases, and HSE06 perturbation theory for the electronic permittivity, at 0 K, in its magnetic order", "program": "dft", "known_error": "In our tests of this method on magnetic insulators in which HSE06 gave a value, most of them with a U, the electronic permittivity was typically 5% from the measured one (12 crystals, whose mean errors reached 10%), and the static one typically 7% (15, many measured at room temperature, whose mean errors reached 21%)."}, "notes": ["Perturbation theory here doesn't take r²SCAN with spin, so the electronic permittivity is HSE06's, on the same structure.", "The indices and the reflectance, at normal incidence, hold well below the gap and above the vibrations, and the polarisability is by Clausius and Mossotti's relation. A single permittivity is a mean over directions, and the single index and the reflectance follow from the mean electronic permittivity. The principal indices are listed lowest first, and the birefringence is their spread.", "Tensors have x along a and y in the plane of a and b, and a Born tensor is that of the atom at its site's listed position, with a row for each direction of the field. An element's sites are numbered in the structure's order.", "The listed frequencies are harmonic, at Γ and transverse, with each degenerate set given once. Stability away from Γ wasn't calculated.", "The values leave out spin–orbit coupling.", "The remaining notes are on the crystal's structure and ground state.", "r²SCAN can choose the wrong magnetic order, or give one to a crystal that really has none."], "caution": "Some of these results are doubtful; see the notes after them.", "values": {"static_permittivity": 22.5, "electronic_permittivity": 7.7, "ionic_permittivity": 14.8, "refractive_index": 2.77, "principal_refractive_indices": [2.733, 2.772, 2.817], "birefringence": 0.083, "reflectance_below_the_gap": 0.221, "electronic_polarisability_Å3_per_formula_unit": 28.5, "static_permittivity_tensor": [[25.3, 0, 1.7], [0, 21.7, 0], [1.7, 0, 20.4]], "electronic_permittivity_tensor": [[7.84, 0, 0.12], [0, 7.47, 0], [0.12, 0, 7.77]], "born_charges_e": [{"site": "Fe", "mean": 2.12, "tensor": [[2.31, -0.49, 0.08], [-0.26, 2.0, -0.13], [0.05, -0.07, 2.06]]}, {"site": "Th", "mean": 5.92, "tensor": [[5.86, 0.18, 0.17], [0.22, 5.73, 0.45], [0.09, -0.04, 6.17]]}, {"site": "S1", "mean": -2.88, "tensor": [[-2.73, 0, -0.41], [0, -2.43, 0], [-0.55, 0, -3.5]]}, {"site": "S2", "mean": -2.87, "tensor": [[-2.9, 0.11, -0.05], [0.06, -2.99, -0.95], [0.03, -1.14, -2.71]]}, {"site": "S3", "mean": -2.67, "tensor": [[-2.75, -0.5, 0.05], [-0.57, -2.52, -0.22], [0.13, -0.15, -2.74]]}], "infrared_active_frequencies_cm-1": [77, 78, 91, 102, 104, 113, 117, 142, 144, 168, 175, 179, 199, 201, 212, 235, 237, 238, 242, 256, 270, 285, 323, 325], "permittivity_that_each_adds": [0.24, 0.15, 0.37, 0.35, 0.0, 1.35, 0.21, 0.49, 1.66, 1.28, 0.77, 3.28, 1.49, 0.86, 0.03, 0.32, 1.03, 0.05, 0.18, 0.24, 0.01, 0.22, 0.01, 0.18], "other_optical_frequencies_cm-1": [61, 76, 79, 95, 96, 123, 152, 173, 177, 185, 211, 213, 219, 238, 260, 267, 273, 278, 300, 302, 335], "highest_polar_longitudinal_frequency_cm-1": 353}, "structure": {"cell": {"a": 15.027, "b": 6.45, "c": 7.192, "beta": 97.11}, "sites": [["Fe", "4c", 0.25, 0.25, 0], ["Th", "8f", 0.1066, 0.2221, 0.5776], ["S", "4e", 0, 0.0734, 0.25], ["S", "8f", 0.0914, 0.3729, 0.9331], ["S", "8f", 0.2211, 0.0733, 0.3103]], "relaxed_in": "r²SCAN", "starting_structure": "a calculated one from the Materials Project"}, "ground_state": {"method": "r²SCAN", "program": "dft", "energy_above_hull_meV_per_atom": 20, "magnetic_order": "antiferromagnetic"}, "notes_on_the_results": {"notes": ["Of the 14.8 that the ions add to the mean permittivity, 3.28 comes from the vibration at 179 cm⁻¹ (kinetic energy 70% S, 20% Fe and 10% Th), 1.66 from that at 144 cm⁻¹ (47% Fe, 38% S and 15% Th) and 1.49 from that at 199 cm⁻¹ (81% S and 13% Fe). The lowest vibration that adds 0.1 or more is at 77 cm⁻¹ (80% Th and 12% Fe), and adds 0.24. The polar vibrations' mean frequency, weighted by what each adds and taken over inverse squares, is 152 cm⁻¹.", "The lowest optical vibration's kinetic energy is 96% Th, and the highest one's 99% S.", "Where the gap without exact exchange is narrow or closed, as it is here, HSE06's electronic permittivity can be far off.", "The structure's symmetry forbids piezoelectricity.", "For comparison, the crystal was relaxed again and calculated wholly in PBEsol, with a U of 3.5 eV on Fe. Its volume there is 3.5% smaller. Its gap on the k-mesh is then 1.41 eV. That gives a mean electronic permittivity of 9.83 and a static one of 23.8, with the lowest vibration at 62 cm⁻¹. That relaxation, and any run in PBEsol with phonons or Berry phases, count in this record's times, but not in its values.", "The remaining notes are on the crystal's structure and ground state.", "Without a U, the gap in r²SCAN of a compound with moments on an open d shell can be several times too narrow."]}, "run_times": {"this_property": ["r²SCAN finite-difference Γ-point phonons with their ground state (16 atoms, 72 k-points, spin-polarised): 21 min on 16 vCPUs (Intel Xeon).", "r²SCAN single point with Berry-phase polarisation, 25 runs (16 atoms, 6×6×6 k-mesh, spin-polarised): 58 s to 2.6 min each on 16 vCPUs, summing to 48 min.", "HSE06 single point (16 atoms, 30 k-points, spin-polarised): 2.1 min on 16 vCPUs (Intel Xeon).", "HSE06 DFPT permittivity and Born charges with their ground state (16 atoms, 30 k-points, further k-points of its own for the field's response, spin-polarised): 13 min on 32 vCPUs (Intel Xeon).", "PBEsol+U single point, 4 runs (16 atoms, spin-polarised): from 12 s (18 k-points, light settings) to 26 s (30 k-points) on 4 vCPUs (AMD EPYC), summing to 73 s.", "PBEsol+U single point (16 atoms, 120 k-points, spin-polarised): 28 s on 16 vCPUs (AMD EPYC).", "PBEsol+U search for the lowest filling of the orbitals, 2 runs (16 atoms, 9 k-points, spin-polarised, light settings): 11 to 43 s each on 4 vCPUs (AMD EPYC).", "PBEsol+U relaxation (16 atoms, 30 k-points, spin-polarised, 6 steps): 22 s on 16 vCPUs (AMD EPYC).", "PBEsol+U single point with band energies, 3 runs (16 atoms, 120 k-points, spin-polarised): from 28 s (bands at 30 k-points) to 45 s (bands at 132 k-points) on 16 vCPUs (AMD EPYC), summing to 1.8 min.", "PBEsol+U DFPT Γ-point phonons, permittivity and Born charges with their ground state (16 atoms, 90 k-points, further k-points of its own for the field's response, spin-polarised): 15 min on 16 vCPUs (Intel Xeon).", "Together these used 31 vCPU-hours."]}}